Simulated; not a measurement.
{"formula": "Ti4AgN2", "space_group": "Cmcm", "property": "relaxed structure and formation energy", "method": {"name": "r²SCAN", "program": "dft", "known_error": "On compounds other than oxides and halides in our tests, it missed measured formation enthalpies by 0.06 eV per atom and volumes by 1.6% on average. Its competing phases and elements may have used any of our builds. Put on one zero, their energies agreed within 0.13 meV per atom in nine of ten, but about one magnetic run in fifty ended in another state."}, "notes": ["A learned potential took the relaxation's first steps, and DFT finished it. No distortion of lower symmetry was looked for, except any that an order of spins or orbitals brings, so the crystal may be unstable against one.", "The hull is built from a list of measured and predicted phases of these elements, in the same method. Most of those were relaxed by a learned potential and then loosely by DFT, which in a few left the potential's cell as it was.", "In our tests the cohesive energies of 22 transition metals missed by 0.4 eV per atom on average, and a compound carries its elements' errors in proportion.", "The states at the Fermi level are averaged over about 0.1 eV.", "A label such as Ti1 counts that element's sites, in the structure's order.", "The formation energy is relative to ω-Ti (lower in r²SCAN than its usual form), fcc Ag and N₂ molecules.", "Our list of phases has no other structure of this formula, so none was compared."], "structure": {"cell": {"a": 3.079, "b": 10.557, "c": 10.998}, "sites": [["Ti", "4a", 0, 0, 0], ["Ti", "4c", 0, 0.4099, 0.25], ["Ti", "8f", 0, 0.2538, 0.6006], ["Ag", "4c", 0, 0.1115, 0.25], ["N", "8f", 0, 0.3675, 0.0597]], "relaxed_in": "r²SCAN", "before_relaxation": {"source": "a guess, made by putting other elements into a known structure and scaling its cell", "space_group": "Cmcm", "cell": {"a": 3.125, "b": 10.486, "c": 11.025}, "sites": [["Ti", "4a", 0, 0, 0], ["Ti", "4c", 0, 0.4206, 0.25], ["Ti", "8f", 0, 0.2595, 0.6052], ["Ag", "4c", 0, 0.1138, 0.25], ["N", "8f", 0, 0.3666, 0.0606]]}}, "values": {"formation_energy_eV_per_atom": -1.136, "energy_above_hull_meV_per_atom": 113, "cohesive_energy_eV_per_atom": 5.59, "band_gap_eV": 0.0, "states_at_fermi_level_per_eV_per_atom": 0.44, "unenhanced_sommerfeld_coefficient_mJ_per_K2_per_mol_of_atoms": 1.03, "density_g_per_cm3": 6.08, "volume_Å3_per_atom": 12.77, "magnetic_order": "none", "dimensions_of_bonding": 3, "is_polar": false, "nearest_neighbours_Å": {"Ti–N": 2.05, "Ti–Ag": 2.63}, "neighbours": {"Ti1": "4 N at 2.18 Å, 12 Ti at 2.90 to 3.29 Å and 2 Ag at 2.99 Å", "Ti2": "2 N at 2.14 Å (156° apart), 3 Ag (2 at 2.63 and 1 at 3.15 Å) and 10 Ti (4 at 2.84, 2 at 3.08 and 4 at 3.29 Å)", "Ti3": "3 N (2 at 2.05 and 1 at 2.13 Å), 2 Ag at 2.66 Å and 10 Ti at 2.70 to 3.29 Å", "Ag": "9 Ti (6 at 2.63 to 2.66 and 3 at 2.99 to 3.15 Å) and 2 Ag at 3.08 Å", "N": "6 Ti at 2.05 to 2.18 Å [NTi₆ octahedron, angles 80 to 99°]"}, "lowest_mixture_of_other_formulas": [{"formula": "Ti2N", "space_group": "P4_2/mnm", "share_of_atoms": 0.857, "formation_energy_eV_per_atom": -1.458, "structure_is_from": "the Materials Project"}, {"formula": "Ag", "share_of_atoms": 0.143}], "energy_above_that_mixture_meV_per_atom": 113}, "notes_on_the_results": {"notes": ["Through its 4 N, Ti1 shares edges with 4 Ti, and corners with 12 Ti (Ti–N–Ti 96 to 175°). Through its 2 N, Ti2 shares corners with 10 Ti (Ti–N–Ti 85 to 158°). Through its 3 N, Ti3 shares edges with 3 Ti, and corners with 9 Ti (Ti–N–Ti 85 to 175°). That count leaves out Ag.", "No lower state came from starting with parallel spins."]}, "run_times": {"relaxation_and_ground_state": ["The learned potential PET-MAD, first guess at the structure, which DFT may not use (14 atoms): 10 s on 4 vCPUs (AMD EPYC).", "r²SCAN single point, 4 runs (14 atoms): from 11 s (192 k-points, light settings) to 27 s (80 k-points, spin-polarised) on 4 vCPUs (AMD EPYC), summing to 82 s.", "r²SCAN single point (14 atoms, 576 k-points): 11 s on 16 vCPUs (AMD EPYC).", "r²SCAN relaxation (14 atoms, 240 k-points, 6 steps): 14 s on 16 vCPUs (AMD EPYC).", "r²SCAN single point with band energies (14 atoms, 324 k-points, bands at 240 k-points): 16 s on 16 vCPUs (AMD EPYC).", "Together these used 17 vCPU-minutes."]}}